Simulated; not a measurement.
{"formula": "TeO2", "space_group": "C2/c", "property": "orbital make-up of the electronic states", "method": {"name": "r²SCAN+rVV10, with Löwdin's projections of the states", "program": "our DFT code", "known_error": "In our tests on 61 crystals, our DFT code and VASP agreed within 0.05 eV on a centre and 1 point on a share nine times in ten, but another choice of orbitals often changes a share by 10 to 60% of itself, and typically moves a centre by 0.1 eV, or by 0.3 for an early metal's d and 0.7 for a metal's p."}, "notes": ["Our DFT code projects the states on free atoms' orbitals, made orthogonal by Löwdin's method, and our own script averages over energy, so counts and shares are approximate.", "A shell's centre is the mean energy of the middle 80% of its filled states, over all its element's atoms, and its marks are the means around their 10% and 90% points. Its count includes its share of the bonds, so a formally empty shell has one too.", "What a shell has below the lowest energy that is counted, as in the 2s bands of N, O and F, is left out, so its count can be short.", "Energies are from the valence-band top, and states are counted down to −12 eV, or −17 for Te 5s. A shell may have gaps between its marks, so its centre is a mean and needn't be a level. Weight in a distant band can pull a mark far out, and the centre too.", "The shares of the highest filled and the lowest empty state are means over any states that are degenerate with them. Those within 0.3 eV can differ, since a flatter band nearby can outweigh that state.", "The rest of the states lies in shells that aren't named, such as most elements' outer s, or in no orbital, as between the atoms.", "These states are calculated without spin–orbit coupling, which would split Te 5p.", "The remaining notes are on the crystal's structure and ground state.", "The gap in r²SCAN+rVV10 is typically 20 to 30% too narrow, by our tests."], "values": {"filled_shells": {"Te 5s": {"electrons_per_atom": 1.5, "centre_eV": -8.81, "lower_mark_eV": -11.9, "upper_mark_eV": -1.5}, "Te 5p": {"electrons_per_atom": 1.9, "centre_eV": -4.63, "lower_mark_eV": -6.9, "upper_mark_eV": -1.5}, "O 2p": {"electrons_per_atom": 4.9, "centre_eV": -3.18, "lower_mark_eV": -6.8, "upper_mark_eV": -1.2}}, "shares_within_0.3_eV_of_the_valence_band_top_percent": {"O 2p": 69, "Te 5s": 15, "Te 5p": 13, "the rest": 3}, "shares_within_0.3_eV_of_the_conduction_band_bottom_percent": {"Te 5p": 66, "O 2p": 13, "Te 5s": 1, "the rest": 20}, "shares_of_the_highest_filled_state_percent": {"O 2p": 68, "Te 5s": 16, "Te 5p": 13, "the rest": 3}, "shares_of_the_lowest_empty_state_percent": {"Te 5p": 70, "O 2p": 6, "Te 5s": 1, "the rest": 23}}, "structure": {"cell": {"a": 7.236, "b": 4.925, "c": 5.256, "beta": 101}, "sites": [["Te", "4e", 0, 0.1785, 0.25], ["O", "8f", 0.1559, 0.0791, 0.6155]], "relaxed_in": "r²SCAN+rVV10", "starting_structure": "a calculated one from the Alexandria database"}, "ground_state": {"method": "r²SCAN+rVV10", "program": "our DFT code", "energy_above_hull_meV_per_atom": 11, "magnetic_order": "none"}, "notes_on_the_results": {"notes": ["The remaining notes are on the crystal's structure and ground state.", "The crystal lies 11 meV per atom above another structure of this formula, a measured one (COD 1530871) in space group P4_32_12, whose strongest bonds, judged by their lengths, form a three-dimensional network."]}, "run_times": {"this_property": ["Our DFT code, r²SCAN+rVV10 single point with density of states (6 atoms, 180 k-points, 2,156-point k-mesh for the density of states): 9 s on 16 vCPUs (AMD EPYC)."]}}